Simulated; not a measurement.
{"fragment": "CH3CH2CH2", "formula": "C3H7", "face": "Ru(10-11)", "about": "Part of a network of reactions for the thermal atomic layer deposition of Ru on itself. The slab was cut from the crystal at rev-vdW-DF2's lattice (a = 2.711, c = 4.276 Å), and is 6.5 Å thick, with its lowest 50% of atoms held. In rev-vdW-DF2 its surface energy is 10% above that of the lowest face that was tried, (0001). In rev-vdW-DF2's tests of this slab with Cl, CO and an adatom, a finer k-mesh than the energies' moved an energy of adsorption by up to 0.02 eV (1.0%), a wider cell (where the site was the same) by 0.008 eV (0.4%), and more held layers by 0.09 eV (4.8%), where the percentages are of those energies' mean size.", "method": "Plane-wave PAW DFT. rev-vdW-DF2 made the structures and vibrations, from starts that learned potentials proposed, and r²SCAN+rVV10, optB88-vdW and RPBE are single points on those structures. optB88-vdW is close kin to rev-vdW-DF2, so their agreement shows little, and RPBE has no dispersion, so it binds large fragments too weakly. A star marks what is adsorbed. Each fragment is alone in its cell on a clean face, where a film that grows is crowded and rough. Energies are electronic, with no zero-point energy unless they say so. The slab is Ru56, with its lowest 28 atoms held, in a cell of 0.93 nm² by 25 Å, with a dipole correction. Its k-mesh is 2×2 shifted for structures and 3×3 for energies, which are extrapolated from a Gaussian smearing of 0.2 eV. Each energy had a search for lower electronic states. rev-vdW-DF2's also tested for a magnet, and the other methods have spin only where it found one. Free molecules and solids were relaxed in rev-vdW-DF2 too, in cells and meshes of their own, and each method has one cutoff for them and the slab. Atoms count as bonded within 1.22 times the sum of their covalent radii plus 0.1 Å, and hollows of different stacking aren't told apart. Wavenumbers are with the slab held still, so by the reduced mass the stretch of a bond to one of its atoms is too low, by up to about half where that atom is much the lighter.", "search": "The learned potential PET-MAD relaxed 112 starts, which were made by docking it at random sites. It then tried 64 changes to the lowest. Another learned potential relaxed 144 more starts. DFT relaxed 5 of the proposed structures.", "known_errors": ["Against 9 binding energies of H, O and small molecules on Ru, Rh and Ir, derived from measurements, the mean absolute error was 0.33 eV (29% of the mean size) in rev-vdW-DF2, 0.49 (43%) in r²SCAN+rVV10, 0.33 (29%) in optB88-vdW and 0.29 (25%) in RPBE. In rev-vdW-DF2, all of them were too strong. RPBE's error is mostly that of NH₃ and two alkanes, which it binds too weakly or not at all. In rev-vdW-DF2, 7 differences between them of over 0.2 eV (0.61 on average) were 25% off, and 100% had the right sign. So rev-vdW-DF2 missed our pass mark (0.2 eV and 25%, with differences under 50% off and 85% right in sign). Trends between faces are barely tested. No measured case had a halogen, a precursor or a large ligand, or was on Mo or a compound.", "A random 75 early fragments were searched again, about three times as hard and from another seed. In rev-vdW-DF2 that found a state over 0.1 eV lower (3% of a mean formation energy) in 6 of them, by at most 0.8 eV. The larger ones among them had had about 50 to 65 starts on PET-MAD, where later ones have 112."], "first_starts_that_became_something_else_on_PET-MAD": {"CH3CHCH2* + H*": 1}, "formation_energy_eV": {"reaction": "3 CH4(g) → CH3CH2CH2* + 2.5 H2(g)", "rev-vdW-DF2": 1.02, "r²SCAN+rVV10": 1.02, "optB88-vdW": 1.14, "RPBE": 2.3, "range": "1.28 eV, 93% of their mean size (0.12 eV without RPBE)", "signs": "agree"}, "in_rev-vdW-DF2": {"bonded": "C to 3 Ru; H to 1 Ru (×2); C to 1 Ru", "bonds_to_the_slab_Å": {"C1–Ru(s)": [2.26, 2.29, 2.29], "H2–Ru(s)": [2.0], "C4–Ru(s)": [2.44], "H5–Ru(s)": [1.93]}, "own_bonds_Å": {"C1–H2": 1.15, "C1–C4": 1.53, "C4–H5": 1.17, "C4–C7": 1.52}, "bader_charge_e": -0.24, "bader_charges_e": {"C1": -0.34, "C4": 0.0, "C7": 0.03}, "work_function_eV": {"clean": 5.2, "with_it": 4.34}, "d_band_centre_of_the_bonded_atoms_when_clean_eV": -1.38, "largest_move_of_a_slab_atom_Å": 0.08, "wavenumbers_cm-1": "63 87 164 187 220 262 322 450 529 704 848 989 1007 1026 1122 1144 1216 1250 1276 1358 1429 1434 1518 2230 2470 2582 2921 2962 2990 3013", "poses_and_their_eV_above_it_on_the_structures_mesh": [["C to 3 Ru; H to 1 Ru (×2); C to 1 Ru", 0.0], ["C to 2 Ru; H to 1 Ru (×2); C to 1 Ru", 0.2], ["C to 2 Ru; H to 1 Ru", 0.26]], "structure_Å": "C1 0.00 0.00 1.62; H2 0.41 -1.02 1.93; H3 -1.11 -0.09 1.85; C4 0.62 1.10 2.48; H5 1.24 1.90 1.90; H6 1.41 0.66 3.11; C7 -0.40 1.89 3.30; H8 0.09 2.72 3.84; H9 -1.17 2.31 2.65; H10 -0.88 1.23 4.04; Ru(s) -1.34 0.03 -0.24; Ru(s) 0.90 1.38 0.07; Ru(s) 0.89 -1.38 0.02"}, "run_times": ["a search for a fragment's poses with the learned potential PET-MAD (66 atoms): 593 s on 16 vCPUs (Intel Xeon).", "relaxations with a learned potential, and not DFT (66 atoms): 22 s on one shared H100.", "rev-vdW-DF2 relaxation of a slab, 6 runs (56 to 66 atoms): 27 to 239 s each on 16 vCPUs (AMD EPYC, Intel Xeon).", "rev-vdW-DF2 single point on a slab, with a search for lower electronic states, 3 runs (56 to 66 atoms): 19 to 386 s each on 16 vCPUs (AMD EPYC, Intel Xeon).", "r²SCAN+rVV10 single point on a slab, with a search for lower electronic states, 2 runs (56 to 66 atoms): 107 to 140 s each on 16 vCPUs (AMD EPYC).", "optB88-vdW single point on a slab, with a search for lower electronic states, 2 runs (56 to 66 atoms): 61 to 68 s each on 16 vCPUs (AMD EPYC, Intel Xeon).", "RPBE single point on a slab, with a search for lower electronic states, 2 runs (56 to 66 atoms): 29 to 34 s each on 16 vCPUs (AMD EPYC).", "rev-vdW-DF2 force constants of an adsorbate by finite differences in the DFT code, 2 runs (66 atoms): 310 to 473 s each on 16 vCPUs (AMD EPYC, Intel Xeon)."]}